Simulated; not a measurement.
{"formula": "RbBi3O4Br2", "space_group": "Amm2", "property": "spin–orbit splittings at the band edges", "method": {"name": "r²SCAN with spin–orbit coupling", "program": "dft", "known_error": "In our tests on 11 semiconductors with no atom heavier than tellurium, r²SCAN's split-off energies were typically 5% under the measured ones (in Carrier and Wei, arXiv:cond-mat/0403409), while its gaps are usually too narrow, and its spin splittings have had only one test against measurement (Sakano et al., arXiv:1205.3005)."}, "notes": ["The bands, and so the gap, were made self-consistent with spin–orbit coupling, with no atom moved.", "Coordinates of k are in the reciprocal axes of the conventional cell.", "The remaining notes are on the crystal's structure and ground state.", "With spin–orbit coupling a gap in r²SCAN is usually too narrow, so it needn't be nearer the real one than the gap without."], "structure": {"cell": {"a": 5.651, "b": 5.632, "c": 13.735}, "sites": [["Rb", "2a", 0, 0, 0], ["Bi", "2a", 0, 0, 0.2846], ["Bi", "2b", 0.5, 0, 0.442], ["Bi", "2b", 0.5, 0, 0.783], ["O", "8f", 0.2628, 0.2373, 0.3617], ["Br", "2a", 0, 0, 0.6454], ["Br", "2b", 0.5, 0, 0.1319]], "relaxed_in": "r²SCAN", "starting_structure": "a calculated one, made by putting other elements into a structure from the Materials Project or the Crystallography Open Database and relaxing it with the learned potential PET-OMat"}, "values": {"r²SCAN_gap_without_the_coupling_eV": 2.76, "r²SCAN_gap_with_the_coupling_eV": 2.33, "valence_top_at": "near k = (0.01, 0.35, 0.99)", "conduction_bottom_at": "near k = (0.07, 0, 0.99)", "valence_spin_splitting_meV": 20, "conduction_spin_splitting_meV": 210, "conduction_spin_splitting_coefficient_α_eV_Å": 1.4}, "ground_state": {"method": "r²SCAN", "program": "dft", "energy_above_hull_meV_per_atom": 19, "magnetic_order": "none"}, "notes_on_the_results": {"notes": ["Without the coupling, neither edge is a threefold level that lies clear of the other bands, so no split-off energy is given.", "Spins at the valence edge: the band's two branches lie 20 meV apart, with their spins roughly along [1 0 0]. The edge is a valley away from the k-points at which time reversal makes them meet, so it has no linear coefficient. Of such points the band comes nearest to the edge at the zone-boundary point k = (0.5, 0, 1), 104 meV lower, near which its branches part by 2αk, with α of 0.07 eV Å across [0 0 1] and next to nothing along it.", "Spins at the conduction edge: the band's two branches lie 212 meV apart. The edge lies 0.074 Å⁻¹ from the zone-boundary point k = (0, 0, 1), where time reversal makes them meet, and 53 meV lower than the band there. Near that point they part by 2αk, with a linear coefficient α of 1.45 eV Å across [0 0 1] and next to nothing along it. The spins circle round the point at right angles to k, in Rashba's pattern. Their component along any one axis makes up at most 53% of their squared length, with each direction of k weighted by its splitting squared. Rashba's pattern makes up 100% of the spins' squared length, with the same weights.", "The remaining notes are on the crystal's structure and ground state.", "Without spin–orbit coupling, a wide gap in r²SCAN of an oxide of Bi is typically within about 10% of the measured edge of absorption."]}, "run_times": {"this_property": ["r²SCAN+SOC single point with band energies (10 atoms, 48 k-points, with a search for the band edges over many further k-points): 30 s on 16 vCPUs (Intel Xeon)."]}}